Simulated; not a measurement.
{"formula": "Rb5PtO2Se", "space_group": "P4/mmm", "property": "magnetic ground state among collinear orders", "method": {"name": "r²SCAN+rVV10", "program": "dft", "known_error": "On insulators without a U in our tests, it told rightly whether a magnet has a net moment or is an antiferromagnet in 124 of 135, missed measured ordered moments by 0.4 μB on average, and gave an order to 9 of 22 that really have none. Its competing phases and elements may have used any of our builds. Put on one zero, their energies agreed within 0.13 meV per atom in nine of ten, but about one magnetic run in fifty ended in another state."}, "notes": ["The moments are spins alone, and a site's is that within a sphere whose radius is about 0.4 of its atom's shortest bond.", "The values with spin–orbit coupling rest on a further run, with no atom moved and the spins started along c. All the others leave it out.", "Without a U, the gap in r²SCAN+rVV10 of a compound with moments on an open d shell can be several times too narrow.", "The magnetic orders were compared without spin–orbit coupling, which is strong on Pt, and can change which is lowest."], "caution": "Some of these results are doubtful; see the notes after them.", "values": {"magnetic_order": "antiferromagnetic", "kind_of_order_is_decided_in_this_method": true, "net_moment_μB_per_formula_unit": 0.0, "site_moments_μB": {"Pt": [0.39, -0.39], "O": [0.21, -0.21]}, "with_spin_orbit": {"sizes_of_spin_moments_μB": {"Pt": 0.38, "O": 0.2}}, "without_it_on_the_same_k_points": {"sizes_of_spin_moments_μB": {"Pt": 0.39, "O": 0.21}}, "list_of_orders_from_another_structure_or_filling": [{"order": "the ground state's order (spins opposed in half of the Pt–Pt pairs at 5.51 Å and all at 9.26 Å)", "energy_meV_per_magnetic_atom": -30}, {"order": "spins opposed in half of the Pt–Pt pairs at 5.51 Å and none at 9.26 Å", "energy_meV_per_magnetic_atom": -29}, {"order": "spins opposed in 1/4 of the Pt–Pt pairs at 5.51 Å and none at 9.26 Å", "energy_meV_per_magnetic_atom": -27}, {"order": "parallel spins", "energy_meV_per_magnetic_atom": 0}, {"order": "spins opposed in all of the Pt–Pt pairs at 5.51 Å and none at 9.26 Å", "energy_meV_per_magnetic_atom": 49}]}, "structure": {"cell": {"a": 5.523, "c": 9.242}, "sites": [["Rb", "1a", 0, 0, 0], ["Rb", "4i", 0, 0.5, 0.2617], ["Pt", "1b", 0, 0, 0.5], ["O", "2g", 0, 0, 0.2913], ["Se", "1c", 0.5, 0.5, 0]], "relaxed_in": "r²SCAN+rVV10", "starting_structure": "a calculated one from the Alexandria database"}, "ground_state": {"method": "r²SCAN+rVV10", "program": "dft", "energy_above_hull_meV_per_atom": 0}, "notes_on_the_results": {"notes": ["By their coarse meshes of k-points, the list's energies can be several meV off.", "Spins are opposed in half of the Pt–Pt pairs at 5.52 Å and in all at 7.81 Å. The spins form alternating (101) layers, 4.7 Å apart.", "This is the lowest state found from eight collinear starts. The list's distances and energies, per Pt, are from rougher runs with fewer k-points, on the structure to which parallel spins first relaxed. With the two compared states relaxed and with the full k-points, this state lies 5.5 meV per Pt below parallel spins. The list leaves out further states, from +1.0 up.", "Parallel spins gain 32 meV per Pt by a distortion that changes the crystal's symmetry, to which an opposed order led, and the comparison allows for that.", "In its magnetic order, a distortion strains the crystal by up to 0.3% and shifts atoms by up to 0.05 Å, which is averaged out in the structure that is given.", "The list is from before parallel spins gained 32 meV per Pt, so its differences hold much of that gain, and aren't couplings of the spins."]}}